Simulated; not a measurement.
{"step": "Si2H6* → SiH3SiH2* + H*", "face": "CoSi(100)", "about": "Part of a network of reactions for the thermal atomic layer deposition of CoSi on itself. The slab was cut from the crystal at rev-vdW-DF2's lattice (a = 4.419 Å), and is 7.5 Å thick, with its lowest 50% of atoms held and Co and Si outermost. In rev-vdW-DF2 it had the lowest surface energy, by only 1 to 3%, of 29 endings of 6 low-index faces that aren't polar, each in its smallest cell, at chemical potentials midway between those of the film's equilibria with its two neighbouring solids. In rev-vdW-DF2's tests of this slab with Cl, CO and an adatom, a finer k-mesh than the energies' moved an energy of adsorption by up to 0.008 eV (0.5%), a wider cell (where the site was the same) by 0.005 eV (0.3%), and more held layers by 0.01 eV (0.7%), where the percentages are of those energies' mean size. The clean slab has no moment in rev-vdW-DF2, but r²SCAN+rVV10 has a magnetic state that is 20 meV an atom lower, which isn't used.", "method": "Plane-wave PAW DFT in our DFT code. rev-vdW-DF2 made the structures and vibrations, from starts that learned potentials proposed, and r²SCAN+rVV10, optB88-vdW and RPBE are single points on those structures. optB88-vdW is close kin to rev-vdW-DF2, so their agreement shows little, and RPBE has no dispersion, so it binds large fragments too weakly. A star marks what is adsorbed. Each fragment is alone in its cell on a clean face, where a film that grows is crowded and rough. Energies are electronic, with no zero-point energy unless they say so. The slab is Co48Si48, with its lowest 48 atoms held, in a cell of 1.17 nm² by 25 Å, with a dipole correction. Its k-mesh is 2×2 shifted for structures and 3×3 for energies, which are extrapolated from a Gaussian smearing of 0.2 eV. Each energy had a search for lower electronic states. rev-vdW-DF2's also tested for a magnet, and the other methods have spin only where it found one. Wavenumbers are with the slab held still, so by the reduced mass the stretch of a bond to one of its atoms is too low, by up to about half where that atom is much the lighter. Reactants and products are each at their lowest found, and apart, from runs that aren't among those timed here. For a metal complex that any cycle doses, a whole silane, H2, O2, O3 and N2O, that is only among the forms in which it lands from the gas. Free molecules and solids were relaxed in rev-vdW-DF2 too, in cells and meshes of their own, and each method has one cutoff for them and the slab. Atoms count as bonded within 1.22 times the sum of their covalent radii plus 0.1 Å, and hollows of different stacking aren't told apart.", "search": "The learned potential PET-MAD began 18 scans and 40 guesses with the bonds half made, and refined the lowest, which it also tried at 24 other places. Another learned potential climbed from 32 copies of the lowest tops. DFT tried 2 of the lowest paths, and a lower one may exist. Moves between sites and conformers are taken to be faster than the step. One calculator jumped between all these structures, which is the likely cause of any warning on its trajectory's energy.", "known_errors": ["Against 15 barriers of small molecules on Ru, Rh, Ir and NiAl, derived from measurements (three are those of functionals that match molecular beams, one of them RPBE), the mean absolute error was 0.41 eV (46% of the mean size) in rev-vdW-DF2, 0.50 (55%) in r²SCAN+rVV10, 0.35 (39%) in optB88-vdW and 0.16 (18%) in RPBE. On average rev-vdW-DF2 put the 7 from the gas 0.56 eV (77%) too low, the 5 splittings on the surface 0.29 eV (31%) too low and the 3 recombinations 0.28 eV (22%) too high. In rev-vdW-DF2, 29 differences between them of over 0.2 eV (0.87 on average) were 58% off, and 86% had the right sign. So rev-vdW-DF2 missed our pass mark (0.2 eV and 25%, with differences under 50% off and 85% right in sign). RPBE met it. Trends between faces are barely tested. No measured case had a halogen, a precursor or a large ligand, or was on Mo or a silicide.", "A random 162 steps were searched again on PET-MAD alone, about three times as hard and from another seed. In rev-vdW-DF2 its top was over 0.1 eV lower (about 14% of a typical barrier) in 24, and that much higher in 11. Only 10 of the lower ones were converged saddles that lead to the products, and those were at most 0.5 eV lower.", "As a test of the program alone, VASP made r²SCAN+rVV10 single points on the same structures for 1099 steps of smaller fragments without spin. Its barriers differed from our DFT code's by a mean 0.004 eV (0.6% of their mean size), and by at most 0.03."], "outcome": "The top is a saddle that was converged on DFT's forces, with a negative curvature along its mode. DFT relaxations from its two sides gave the structures before and after it. Those could stop at 0.05 eV/Å, so either may be a shelf and no true minimum.", "top_above_the_reactants_eV": {"rev-vdW-DF2": 0.2, "r²SCAN+rVV10": 0.21, "optB88-vdW": 0.23, "RPBE": 0.24, "range": "0.04 eV, 18% of their mean size (0.03 eV without RPBE)"}, "top_above_the_free_molecule_eV": {"rev-vdW-DF2": -2.06, "r²SCAN+rVV10": -2.46, "optB88-vdW": -1.82, "RPBE": -1.09, "range": "1.37 eV, 74% of their mean size (0.64 eV without RPBE)", "signs": "agree"}, "reaction_energy_eV": {"rev-vdW-DF2": -0.5, "r²SCAN+rVV10": -0.54, "optB88-vdW": -0.39, "RPBE": -0.41, "range": "0.15 eV, 33% of their mean size (0.15 eV without RPBE)", "signs": "agree"}, "rates": {"about": "By transition-state theory, at kT/h over the highest in free energy of the top and the two sides, with no tunnelling, diffusion or count of equivalent paths. Where two fragments meet, a constant is per site, and is to be multiplied by both coverages. The adsorbate's atoms vibrate harmonically on a rigid slab, with imaginary modes and those under 50 cm⁻¹ raised to that, which understates the entropy of what is loosely bound.", "°C": [200, 300, 400], "forward": {"rev-vdW-DF2_zero_point_change_to_the_top_eV": -0.06, "rev-vdW-DF2_prefactor_over_the_top_at_300_°C_per_s": "6.8e+12", "log10_rate_constant_per_s": {"rev-vdW-DF2": [11.2, 11.6, 11.8], "r²SCAN+rVV10": [11.2, 11.5, 11.8], "optB88-vdW": [11.0, 11.3, 11.6], "RPBE": [10.9, 11.3, 11.5], "range": [0.3, 0.3, 0.3], "range_without_RPBE": [0.2, 0.3, 0.2]}}, "backward": {"rev-vdW-DF2_zero_point_change_to_the_top_eV": -0.02, "rev-vdW-DF2_prefactor_over_the_top_at_300_°C_per_s": "4.2e+13", "log10_rate_constant_per_s": {"rev-vdW-DF2": [6.2, 7.6, 8.6], "r²SCAN+rVV10": [5.8, 7.3, 8.3], "optB88-vdW": [7.2, 8.4, 9.2], "RPBE": [6.9, 8.1, 9.0], "range": [1.4, 1.1, 0.9], "range_without_RPBE": [1.4, 1.1, 0.9]}}, "from_the_gas": {"about": "Of an ideal gas that is trapped at every collision, and then either leaves or takes this step, on 15 sites a nm².", "collisions_per_site_and_s_at_10_Pa": [10000.0, 9300.0, 8600.0], "log10_chance_per_collision": {"rev-vdW-DF2": [0.0, 0.0, 0.0], "r²SCAN+rVV10": [0.0, 0.0, 0.0], "optB88-vdW": [0.0, 0.0, 0.0], "RPBE": [0.0, 0.0, 0.0], "range": [0.0, 0.0, 0.0], "range_without_RPBE": [0.0, 0.0, 0.0]}}}, "in_rev-vdW-DF2": {"apart": {"Si2H6*": "Si to 1 Co and 1 Si (×2); H to 1 Co (×2)", "H*": "H to 1 Co and 1 Si", "SiH3SiH2*": "Si to 2 Co and 3 Si; H to 1 Co (×2); Si to 1 Co and 1 Si"}, "along_the_path": {"before": {"eV_against_the_top_on_the_structures_mesh": -0.19, "parting_Si5–H6_Å": 1.76, "bonded": "Si to 1 Co and 1 Si (×2); H to 1 Co (×2)"}, "top": {"eV_against_the_top_on_the_structures_mesh": 0.0, "parting_Si5–H6_Å": 2.62, "bonded": "Si to 1 Co and 1 Si (×2); H to 1 Co (×2)"}, "after": {"eV_against_the_top_on_the_structures_mesh": -0.01, "parting_Si5–H6_Å": 2.79, "bonded": "Si to 1 Co and 1 Si (×2); H to 1 Co; H to 2 Co"}}, "at_the_top": {"bonds_to_the_slab_Å": {"Si1–Co(s)": [2.31], "Si1–Si(s)": [2.43], "H2–Co(s)": [1.53], "Si5–Co(s)": [2.23], "Si5–Si(s)": [2.5], "H6–Co(s)": [1.55]}, "own_bonds_Å": {"Si1–H2": 1.76, "Si1–H3": 1.5, "Si1–H4": 1.49, "Si1–Si5": 2.7, "Si5–H7": 1.5, "Si5–H8": 1.5}, "bader_charge_e": -0.09, "bader_charges_e": {"Si1": 1.58, "H2": -0.38, "H3": -0.62, "H4": -0.64, "Si5": 1.43, "H6": -0.2, "H7": -0.64, "H8": -0.63}, "work_function_eV": {"clean": 4.79, "with_it": 4.74}, "d_band_centre_of_the_bonded_atoms_when_clean_eV": -1.05, "largest_move_of_a_slab_atom_Å": 0.14, "wavenumbers_cm-1": "345i 71 82 169 246 285 316 372 394 436 450 552 574 628 674 883 905 986 1671 1772 2089 2110 2126 2143", "structure_Å": "Si1 0.00 0.00 2.10; H2 -0.65 1.52 1.50; H3 0.96 0.71 3.00; H4 -1.14 -0.55 2.89; Si5 1.83 -1.99 2.01; H6 4.11 -1.96 0.72; H7 1.04 -3.10 2.64; H8 2.59 -1.27 3.09; Si(s) 0.57 -1.14 0.03; Co(s) -0.46 1.00 0.07; Co(s) 2.75 -2.17 -0.01"}}, "doubts": ["Some of these results are doubtful; see the notes after them."], "notes_on_the_results": {"doubts": ["On PET-MAD the molecule broke as it landed in 16 of 40 tries, so it probably also has a faster way to split than this one."]}, "run_times": ["a search for a fragment's poses with the learned potential PET-MAD (104 atoms): 581 s on 16 vCPUs (AMD EPYC).", "a search for a step's saddles with the learned potential PET-MAD (104 atoms): 1,272 s on 16 vCPUs (AMD EPYC).", "rev-vdW-DF2 search for a saddle and its ends in our DFT code, with the learned potential PET-MAD choosing the steps (104 atoms): 1,085 s on 16 vCPUs (AMD EPYC).", "rev-vdW-DF2 relaxation of a slab in our DFT code (96 atoms): 26 s on 16 vCPUs (AMD EPYC).", "rev-vdW-DF2 single point on a slab in our DFT code, with a search for lower electronic states, 3 runs (96 to 104 atoms): 18 to 554 s each on 16 vCPUs (AMD EPYC).", "r²SCAN+rVV10 single point on a slab in our DFT code, with a search for lower electronic states, 2 runs (96 to 104 atoms): 173 to 225 s each on 16 vCPUs (AMD EPYC).", "optB88-vdW single point on a slab in our DFT code, with a search for lower electronic states, 2 runs (96 to 104 atoms): 42 to 62 s each on 16 vCPUs (AMD EPYC).", "RPBE single point on a slab in our DFT code, with a search for lower electronic states, 2 runs (96 to 104 atoms): 36 to 54 s each on 16 vCPUs (AMD EPYC).", "searches for saddles and their ends with a learned potential, and not DFT (104 atoms): 15 s on one shared H100.", "rev-vdW-DF2 force constants of an adsorbate by finite differences in our DFT code, 2 runs (104 atoms): 408 to 504 s each on 16 vCPUs (AMD EPYC)."]}